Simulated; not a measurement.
{"material": "amorphous Al₀.₉Hf₀.₁O₁.₅₅ on GaAs", "family": "amorphous insulators on silicon, germanium and other cubic channels", "design": {"channel": "GaAs", "host": "Al", "guest": "Hf", "share": 0.1, "nitrogen": 0}, "what": "one cell of amorphous Al₀.₉Hf₀.₁O₁.₅₅", "formula": "Al42Hf5O73", "method": "Quenched from the melt with the learned potential PET-MAD, which also gave the vibrations, and relaxed with its cell in r²SCAN (our DFT code). The gap with vibrations is from one snapshot, so its difference from the gap at rest is noisy. A gap is at Γ. It passes over one filled level for every 20 anions, and up to as many empty ones that are spread over fewer than ten atoms. Our DFT code is version 0.2.0, and VASP is version 6.6.1, in our patched build r10. PET-MAD gives forces in two ways, as the gradient of its energy and by a quicker direct prediction, which needn't agree with it. This cell was quenched with the gradient, and the glasses in the method's own check against measurements with the direct forces. The optical permittivity is from r²SCAN in VASP.", "check_against_measurements": {"summary": "This method failed its check, against internal photoemission from one group on 12 channels and photoemission from seven groups on silicon. Between channels, a change in the insulator's conduction edge over the channel's valence edge was 0.68 eV off (root mean square), where 0.5 was allowed and predicting no change gives 0.70. A change of insulator was 0.69 eV off for electrons, against 0.64, and 0.87 for holes, against 0.92. Without silica, both were about twice as far off as predicting no change. Against internal photoemission, the conduction edges of insulators other than silica lay 0.5 eV too low on silicon, on average, and 0.5 eV too high on germanium. Barriers for holes were 0.7 eV too high on average, and Al₂O₃'s and HfO₂'s on silicon 0.9 to 2.3 eV too high. Nine of the alloy channels weren't compared, SiGe among them. The channel's gap, which the barrier for electrons subtracts, is unchecked, as are the density, the permittivity and the bonds.", "properties": {}}, "caveats": ["By our own rule, a cell is partly crystallised if its cations' strongest Bragg peak is over half a perfect crystal's. Glassy ones have 0.15 to 0.4 of it, and some lie between.", "The hybrid's gaps of these glasses can miss those of real films by about 2 eV either way. Silica's is 9.9 eV against a measured 8.9 (Afanas'ev and Stesmans, 2000)."], "quench_ps": 13.8, "partly_crystallised": false, "density_g_cm3": 3.965, "optical_permittivity_zz": 2.941, "gap_ev": {"r2scan": 4.615, "hse06": 5.693, "dielectric_dependent_pbe0": 7.347, "dielectric_dependent_pbe0_with_vibrations": 6.929}, "cations": {"Al": {"anions_around": 4.667, "median_bond_angstrom": 1.818}, "Hf": {"anions_around": 6.2, "median_bond_angstrom": 2.107}}, "largest_force_left_ev_angstrom": 0.023, "structure_from_learned_potential": {"lattice_angstrom": [[11.058, 0.0, 0.0], [0.0, 11.058, 0.0], [0.0, 0.0, 11.058]], "sites_fractional": [["O", 0.6191, 0.8902, 0.0775], ["Al", 0.1024, 0.3148, 0.9248], ["Al", 0.6332, 0.975, 0.2164], ["Al", 0.3642, 0.014, 0.7875], ["Hf", 0.6183, 0.7698, 0.7472], ["O", 0.3747, 0.2842, 0.9387], ["O", 0.476, 0.4818, 0.349], ["O", 0.5968, 0.3538, 0.9542], ["O", 0.8051, 0.3289, 0.6483], ["Al", 0.8692, 0.1096, 0.3148], ["O", 0.3826, 0.8394, 0.0051], ["Al", 0.3566, 0.4365, 0.9867], ["O", 0.3473, 0.0519, 0.948], ["O", 0.4065, 0.4983, 0.5938], ["Al", 0.851, 0.154, 0.0867], ["Al", 0.4787, 0.9769, 0.0309], ["O", 0.1928, 0.334, 0.2715], ["Al", 0.8605, 0.6329, 0.9009], ["O", 0.1195, 0.3948, 0.6896], ["Al", 0.4299, 0.5765, 0.7325], ["O", 0.0027, 0.5782, 0.8281], ["O", 0.3714, 0.4478, 0.1444], ["O", 0.6074, 0.8498, 0.5781], ["O", 0.2568, 0.585, 0.7307], ["O", 0.9431, 0.5464, 0.5865], ["O", 0.9548, 0.1981, 0.2135], ["Al", 0.2461, 0.4697, 0.6078], ["O", 0.9779, 0.6519, 0.3831], ["Al", 0.1124, 0.9011, 0.6997], ["O", 0.3671, 0.198, 0.178], ["O", 0.2189, 0.6943, 0.9467], ["O", 0.7161, 0.697, 0.2147], ["Al", 0.8981, 0.6959, 0.6062], ["O", 0.3524, 0.716, 0.4171], ["O", 0.2046, 0.4427, 0.9314], ["O", 0.5676, 0.1252, 0.5516], ["O", 0.2301, 0.0008, 0.3015], ["O", 0.1171, 0.8966, 0.0417], ["Al", 0.5473, 0.5214, 0.5197], ["Al", 0.1144, 0.0139, 0.4232], ["O", 0.942, 0.7841, 0.2146], ["O", 0.6467, 0.9203, 0.3667], ["Al", 0.4202, 0.2144, 0.5671], ["Al", 0.9629, 0.8541, 0.0784], ["Al", 0.8992, 0.2652, 0.5351], ["O", 0.1294, 0.1834, 0.8269], ["Al", 0.8677, 0.2195, 0.7755], ["Al", 0.1597, 0.5754, 0.8566], ["Al", 0.1735, 0.3217, 0.4249], ["O", 0.9619, 0.1716, 0.6493], ["O", 0.6337, 0.6885, 0.9357], ["O", 0.011, 0.9615, 0.8106], ["O", 0.7424, 0.4746, 0.3051], ["Al", 0.9761, 0.4586, 0.7174], ["O", 0.7691, 0.4983, 0.8866], ["O", 0.987, 0.4593, 0.2749], ["Al", 0.9724, 0.8163, 0.3748], ["Al", 0.6115, 0.5756, 0.2704], ["O", 0.2774, 0.3082, 0.5621], ["O", 0.9051, 0.7821, 0.9468], ["O", 0.3342, 0.1186, 0.6746], ["O", 0.4402, 0.7316, 0.7713], ["Al", 0.6514, 0.2572, 0.6332], ["Al", 0.3082, 0.1798, 0.0371], ["O", 0.5863, 0.2982, 0.2428], ["Al", 0.3712, 0.0828, 0.302], ["Al", 0.5477, 0.9763, 0.4926], ["O", 0.4529, 0.5205, 0.8862], ["O", 0.7897, 0.3063, 0.075], ["O", 0.5725, 0.1056, 0.9475], ["O", 0.4041, 0.2192, 0.3959], ["Hf", 0.8778, 0.5991, 0.2302], ["O", 0.0168, 0.3685, 0.0496], ["Al", 0.6818, 0.7832, 0.4483], ["O", 0.1366, 0.0062, 0.5911], ["Al", 0.6145, 0.5209, 0.9373], ["Al", 0.8922, 0.8507, 0.8], ["O", 0.6239, 0.5145, 0.1042], ["Hf", 0.35, 0.6081, 0.2826], ["Hf", 0.0588, 0.0574, 0.9559], ["O", 0.6197, 0.6386, 0.4287], ["O", 0.0115, 0.3526, 0.4737], ["Al", 0.6869, 0.3362, 0.3664], ["O", 0.0031, 0.7908, 0.6772], ["Al", 0.6113, 0.7301, 0.0926], ["Al", 0.5169, 0.2486, 0.8734], ["O", 0.5132, 0.9515, 0.7839], ["Al", 0.2384, 0.8012, 0.0718], ["O", 0.7996, 0.2204, 0.4147], ["Al", 0.0505, 0.3302, 0.2005], ["O", 0.7506, 0.0834, 0.2057], ["O", 0.2477, 0.7522, 0.2173], ["O", 0.1851, 0.4966, 0.4579], ["O", 0.9541, 0.9909, 0.3769], ["Al", 0.8761, 0.4145, 0.9871], ["O", 0.8978, 0.1537, 0.9253], ["O", 0.9463, 0.3532, 0.8399], ["Al", 0.2775, 0.8492, 0.3648], ["O", 0.9239, 0.0053, 0.0743], ["O", 0.5111, 0.2779, 0.7138], ["O", 0.7446, 0.9139, 0.8022], ["O", 0.8934, 0.5688, 0.0533], ["Al", 0.4165, 0.3292, 0.2629], ["O", 0.1238, 0.8461, 0.4242], ["O", 0.6169, 0.3687, 0.5086], ["Al", 0.0226, 0.5097, 0.4361], ["O", 0.589, 0.5988, 0.6718], ["O", 0.1306, 0.1697, 0.4527], ["Al", 0.6439, 0.356, 0.1066], ["O", 0.2541, 0.8932, 0.7794], ["O", 0.4056, 0.9645, 0.4253], ["O", 0.8076, 0.707, 0.745], ["Al", 0.3285, 0.7789, 0.8643], ["O", 0.492, 0.6778, 0.196], ["Hf", 0.1528, 0.1857, 0.6444], ["Al", 0.6473, 0.0345, 0.8232], ["O", 0.1524, 0.1942, 0.0425], ["O", 0.4783, 0.0106, 0.1934], ["O", 0.8371, 0.7863, 0.4863], ["O", 0.7159, 0.1597, 0.755]]}, "structure_after_r2scan": {"lattice_angstrom": [[11.06, -0.239, -0.062], [-0.239, 11.263, -0.099], [-0.062, -0.099, 10.743]], "sites_fractional": [["O", 0.6112, 0.8888, 0.0727], ["Al", 0.1035, 0.3152, 0.9311], ["Al", 0.6286, 0.9879, 0.2051], ["Al", 0.366, 0.9986, 0.7768], ["Hf", 0.6257, 0.7767, 0.7251], ["O", 0.3757, 0.2836, 0.9376], ["O", 0.4627, 0.474, 0.3486], ["O", 0.604, 0.3418, 0.9551], ["O", 0.8151, 0.33, 0.6566], ["Al", 0.8713, 0.1112, 0.3175], ["O", 0.3737, 0.8381, 0.9877], ["Al", 0.3548, 0.4353, 0.982], ["O", 0.3381, 0.0497, 0.939], ["O", 0.4077, 0.4914, 0.6046], ["Al", 0.8614, 0.1569, 0.0869], ["Al", 0.4689, 0.9704, 0.0211], ["O", 0.1996, 0.3411, 0.2853], ["Al", 0.8393, 0.6382, 0.9148], ["O", 0.1068, 0.4677, 0.7017], ["Al", 0.4483, 0.5776, 0.7408], ["O", 0.9818, 0.5815, 0.8466], ["O", 0.3517, 0.4547, 0.1427], ["O", 0.6035, 0.8439, 0.557], ["O", 0.2784, 0.6104, 0.7422], ["O", 0.9142, 0.5395, 0.5855], ["O", 0.9593, 0.2075, 0.2222], ["Al", 0.2462, 0.4846, 0.6181], ["O", 0.9791, 0.6603, 0.4127], ["Al", 0.1158, 0.8882, 0.6866], ["O", 0.3656, 0.2063, 0.1796], ["O", 0.2031, 0.6882, 0.9413], ["O", 0.7127, 0.7021, 0.2366], ["Al", 0.8916, 0.6915, 0.5823], ["O", 0.3517, 0.7302, 0.4182], ["O", 0.2082, 0.4402, 0.9173], ["O", 0.5714, 0.1247, 0.5436], ["O", 0.2311, 0.0087, 0.2915], ["O", 0.1184, 0.8969, 0.0414], ["Al", 0.5464, 0.5138, 0.5222], ["Al", 0.1151, 0.0173, 0.4097], ["O", 0.9436, 0.7783, 0.2176], ["O", 0.6418, 0.9239, 0.3515], ["Al", 0.4253, 0.2073, 0.5724], ["Al", 0.9648, 0.8567, 0.083], ["Al", 0.9066, 0.2657, 0.5404], ["O", 0.1304, 0.1905, 0.8265], ["Al", 0.8727, 0.2171, 0.7803], ["Al", 0.1446, 0.5652, 0.8407], ["Al", 0.1715, 0.3238, 0.4431], ["O", 0.9624, 0.1684, 0.6506], ["O", 0.6687, 0.6706, 0.9566], ["O", 0.0221, 0.9545, 0.8031], ["O", 0.745, 0.4775, 0.3197], ["Al", 0.9438, 0.4676, 0.7274], ["O", 0.773, 0.4881, 0.8813], ["O", 0.994, 0.4715, 0.287], ["Al", 0.9692, 0.8222, 0.3779], ["Al", 0.6053, 0.5617, 0.2701], ["O", 0.2542, 0.315, 0.5901], ["O", 0.8996, 0.7874, 0.9486], ["O", 0.3348, 0.1097, 0.6711], ["O", 0.4659, 0.7291, 0.7942], ["Al", 0.6567, 0.2557, 0.6339], ["Al", 0.308, 0.1779, 0.033], ["O", 0.6037, 0.2809, 0.2491], ["Al", 0.3732, 0.0916, 0.3], ["Al", 0.5507, 0.9747, 0.4838], ["O", 0.4661, 0.5129, 0.8913], ["O", 0.8014, 0.3045, 0.0713], ["O", 0.5664, 0.0984, 0.9422], ["O", 0.3865, 0.225, 0.4085], ["Hf", 0.876, 0.5992, 0.2475], ["O", 0.0277, 0.3811, 0.0587], ["Al", 0.6751, 0.7776, 0.4122], ["O", 0.1369, 0.999, 0.5819], ["Al", 0.6236, 0.5071, 0.9469], ["Al", 0.8941, 0.8455, 0.7933], ["O", 0.6258, 0.4942, 0.1162], ["Hf", 0.349, 0.6168, 0.2852], ["Hf", 0.065, 0.0537, 0.9563], ["O", 0.6055, 0.6325, 0.4266], ["O", 0.0183, 0.3584, 0.4855], ["Al", 0.6935, 0.3336, 0.3723], ["O", 0.0019, 0.7825, 0.6628], ["Al", 0.6181, 0.7343, 0.0997], ["Al", 0.5146, 0.2405, 0.8745], ["O", 0.5166, 0.9527, 0.764], ["Al", 0.2338, 0.7977, 0.0589], ["O", 0.8032, 0.2199, 0.4208], ["Al", 0.0526, 0.3419, 0.2123], ["O", 0.7557, 0.0862, 0.1987], ["O", 0.2544, 0.7549, 0.2102], ["O", 0.1907, 0.5065, 0.4635], ["O", 0.9526, 0.9918, 0.3724], ["Al", 0.8861, 0.4211, 0.9895], ["O", 0.9067, 0.1459, 0.9251], ["O", 0.9539, 0.3499, 0.8453], ["Al", 0.279, 0.8573, 0.3563], ["O", 0.9355, 0.008, 0.0834], ["O", 0.5139, 0.2705, 0.7123], ["O", 0.7493, 0.9177, 0.7969], ["O", 0.8818, 0.5676, 0.0685], ["Al", 0.3716, 0.3422, 0.2678], ["O", 0.1247, 0.8532, 0.4108], ["O", 0.6206, 0.3681, 0.5148], ["Al", 0.0263, 0.5155, 0.4538], ["O", 0.5955, 0.5981, 0.6687], ["O", 0.1215, 0.1711, 0.4504], ["Al", 0.6531, 0.3392, 0.1112], ["O", 0.2611, 0.8734, 0.7561], ["O", 0.4059, 0.9708, 0.4173], ["O", 0.8032, 0.7131, 0.7325], ["Al", 0.3191, 0.7512, 0.8416], ["O", 0.4952, 0.6689, 0.1898], ["Hf", 0.1535, 0.1658, 0.6453], ["Al", 0.6498, 0.0325, 0.818], ["O", 0.1529, 0.1964, 0.0464], ["O", 0.4746, 0.0207, 0.1827], ["O", 0.8261, 0.7913, 0.4713], ["O", 0.7192, 0.1593, 0.7544]]}, "run_times": ["r²SCAN and HSE06 on the channel's crystal in our DFT code (8 atoms): 46 s on 16 vCPUs (Intel Xeon).", "melt and quench of the insulator on the channel with PET-MAD, 10 runs (253 atoms): 1,034 to 4,592 s each on 16 vCPUs (AMD EPYC).", "r²SCAN relaxation of the stack in our DFT code, 10 runs (253 atoms): 225 to 399 s each on 16 vCPUs (AMD EPYC, Intel Xeon).", "melt, quench and vibrations of the glass with PET-MAD, on its energy's gradient, 6 runs (120 atoms): 5,559 to 5,728 s each on 4 vCPUs (AMD EPYC).", "r²SCAN relaxation of the glass in our DFT code, 6 runs (120 atoms): 136 to 316 s each on 16 vCPUs (AMD EPYC, Intel Xeon).", "levels of the glass in our DFT code, once with HSE06 and twice with dielectric-dependent PBE0, 6 runs (120 atoms): 265 to 451 s each on 16 vCPUs (AMD EPYC, Intel Xeon)."]}